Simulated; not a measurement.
{"formula": "Cs2CeYSe4", "space_group": "P-3m1", "property": "orbital make-up of the electronic states", "method": {"name": "r²SCAN+rVV10, with Löwdin's projections of the states", "program": "our DFT code", "known_error": "In our tests on 61 crystals, our DFT code and VASP agreed within 0.05 eV on a centre and 1 point on a share nine times in ten, but another choice of orbitals often changes a share by 10 to 60% of itself, and typically moves a centre by 0.1 eV, or by 0.3 for an early metal's d and 0.7 for a metal's p."}, "notes": ["Our DFT code projects the states on free atoms' orbitals, made orthogonal by Löwdin's method, and our own script averages over energy, so counts and shares are approximate.", "The remaining notes are on the crystal's structure and ground state.", "r²SCAN leaves the 4f electron of trivalent Ce at the Fermi level, which can make an insulator a metal. A partly filled 4f shell has several states in r²SCAN, and a calculation can end in one that is up to 0.1 eV per atom above the lowest.", "Beside the open 4f shell of trivalent Ce, Eu or Yb, the gap in r²SCAN+rVV10 usually opens at the 4f levels, and was 4 to 8 times too narrow in our tests on five oxides.", "r²SCAN+rVV10 can choose the wrong magnetic order, or give one to a crystal that really has none."], "caution": "The crystal's structure or ground state is in some doubt; see the notes after the results.", "values": {"filled_shells": null, "shares_of_the_band_edges_percent": null}, "structure": {"cell": {"a": 4.305, "c": 16.622}, "sites": [["Cs", "2d", "1/3", "2/3", 0.2538], ["Ce", "1a", 0, 0, 0], ["Y", "1b", 0, 0, 0.5], ["Se", "2d", "1/3", "2/3", 0.5913], ["Se", "2d", "1/3", "2/3", 0.9013]], "relaxed_in": "r²SCAN+rVV10", "starting_structure": "a calculated one from the Open Quantum Materials Database"}, "ground_state": {"method": "r²SCAN+rVV10", "program": "our DFT code", "energy_above_hull_meV_per_atom": 5, "magnetic_order": "ferromagnetic", "kind_of_order_is_decided_in_this_method": false}, "notes_on_the_results": {"notes": ["A run for this analysis departs from the ground state's: the energy differs by over 25 meV per atom and the gap between the same k-points is 0.53 eV in place of 0.75. So one of the two isn't converged, or they are in different states. For that reason its figures, which follow, don't count as the crystal's values. Filled states per atom, of the shells that this analysis covers, with their centre, and in brackets their mean energies around the 10% and the 90% mark: Cs 5p, 6.0 electrons at −9.69 eV (−10.12 to −9.49); Ce 5d, 1.7 electrons at −3.89 eV (−11.79 to −2.56); Ce 4f, 0.5 electrons at −1.14 eV (−2.76 to 0.00); Y 4d, 1.7 electrons at −4.01 eV (−12.03 to −2.56); Se 4p, 4.9 electrons at −2.90 eV (−3.88 to −2.07). Energies are from the valence-band top, and states are counted down to −12 eV, or −17 for Cs 5p, Ce 5d, Y 4d and Se 4p. A shell may have gaps between its marks, and a little weight in a distant band can pull either one far out. The d shells of Ce and Y are wide enough to take in part of their neighbours' states, so their counts can be too high. The highest energy at which Cs 5p holds most of the states is −9.39 eV, and the next band begins 4.90 eV above that.", "A run for this analysis departs from the ground state's: the energy differs by over 25 meV per atom and the gap between the same k-points is 0.53 eV in place of 0.75. So one of the two isn't converged, or they are in different states. For that reason its figures, which follow, don't count as the crystal's values. States within 0.3 eV of the valence-band top: 95% Ce 4f, 3% Ce 5d and 1% Se 4p. The highest filled state itself is 94% Ce 4f, 4% Ce 5d and 1% Se 4p. The d shell of Ce is wide enough to take in part of its neighbours' states, so its share can be too high. States within 0.3 eV of the conduction-band bottom: 91% Ce 4f, 4% Ce 5d, 1% Se 4p and 1% Y 4d. The lowest empty state itself is 98% Ce 4f. The analysis covers only Ce 5d, Ce 4f, Y 4d and Se 4p, so any other shell, such as the s of Cs, Ce and Y, counts among the other orbitals, however large its part. The other spin's edge lies 1.55 eV below the top and 0.08 eV above the bottom. The top and the bottom have the same spin.", "The remaining notes are on the crystal's structure and ground state.", "The magnetic order is undecided, since the states that were compared may fill their orbitals differently."]}, "run_times": {"this_property": ["Our DFT code, r²SCAN+rVV10 single point with density of states, 2 runs (8 atoms, 900-point k-mesh for the density of states, spin-polarised): 47 s (192 k-points) and 75 s (363 k-points) on 16 vCPUs (Intel Xeon)."]}}